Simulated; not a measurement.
{"series": "On chlorides, heavier halides and chlorinated surfaces, Si(CH₃)₃(NMe₂) hands one NMe₂ to a metal atom, and leaves with one of the surface's halogen atoms", "what_changes": "the surface", "about": "These values are gathered from the members' own records, and the series may have further members that aren't given here. A pair of members is compared in the methods that have both. The methods disagree on it if two put it in opposite orders, each by more than any stated margin, and it's otherwise too close to tell if one is within that margin. Signs are counted likewise. A percentage is null where the mean size is within the margin. Agreement between methods doesn't show that they're right.", "quantities": [{"quantity": "the barrier from the lowest earlier minimum on the surface to the saddle, in eV", "methods_and_checks": ["A model of a step in thermal atomic layer etching. Materials and reagents are varied systematically, so this pair needn't be a known or workable etch. A star marks what is bound to the surface. Each gas is the one written molecule, though some would condense or form dimers, as those of Al and Ga do strongly. Plane-wave PAW DFT on slabs in the DFT code, with no zero-point terms. A learned potential proposed the structures, r²SCAN+rVV10 converged them, and any other method is a single point on those. This sort missed our check against the temperatures at which chlorosilanes begin to exchange Cl for F on fluoride powders, which tests only an order. Over 14 cases, the path's highest point over the free reagent in r²SCAN+rVV10 put 16 of 22 like pairs (73%) in the measured order, where the mark was 75% and chance gives 50%. No other reagent or sort of surface was tested. Si(CH₃)₄, which doesn't react, lay above SiCl₄ on 5 of the 5 fluorides that have both values, where the mark was 5 of 6. No single step's measured barrier was found. RPBE has no dispersion term, so can put a state that dispersion binds, as it does a large adsorbed molecule, far too high. The methods' agreement is therefore also counted without it. A search with twice the effort and another seed led DFT to a highest saddle or a product over 0.1 eV lower in 8 of 28 repeated cases (by up to 1.19 eV), and to another sort of outcome in 3. On bare oxides alone, it found a lower one in 4 of 7. "], "members": [{"member": "CuCl(110)", "note": "Cl* + Si(CH₃)₃(NMe₂) → NMe₂* + SiCl(CH₃)₃. NMe₂ is dimethylamide. Si goes to a bridging Cl of the same Cu atom. In r²SCAN+rVV10 this path's own products lie 0.2 eV above the saddle. Its path ends far above the lowest product."}, {"member": "MgCl₂(10-14)", "note": "Cl* + Si(CH₃)₃(NMe₂) → NMe₂* + SiCl(CH₃)₃. NMe₂ is dimethylamide. Si goes to a bridging Cl of the same Mg atom. Its own record lists a doubt.", "r²SCAN+rVV10": 2.34, "HSE06-D3(BJ)": 2.3, "rev-vdW-DF2": 2.16, "RPBE": 2.18, "ωB97M-V": 2.41}, {"member": "NiCl₂(10-14)", "note": "Cl* + Si(CH₃)₃(NMe₂) → NMe₂* + SiCl(CH₃)₃. NMe₂ is dimethylamide. Si goes to a bridging Cl of the same Ni atom. The gap all but closes on the way. Its own record lists a doubt.", "r²SCAN+rVV10": 2.0, "HSE06-D3(BJ)": 2.02, "rev-vdW-DF2": 1.61, "RPBE": 1.66}, {"member": "chlorinated monoclinic HfO₂(-111), with 9.2 Cl per nm²", "note": "Cl* + Si(CH₃)₃(NMe₂) → NMe₂* + SiCl(CH₃)₃. NMe₂ is dimethylamide. Si goes to a terminal Cl that isn't bonded to that Hf atom. No path was converged up to one of its minima, so a higher saddle may lie there. It's on the prepared surface, which can rebuild to a lower form. Its own record lists a doubt.", "r²SCAN+rVV10": 2.74, "HSE06-D3(BJ)": 2.9, "rev-vdW-DF2": 2.53, "RPBE": 2.95}], "agreement": {"margin": 0.03, "all methods but RPBE": {"on_each_member's_sign": {"agree": 3, "disagree": 0}, "on_each_pair's_order": {"agree": 3, "disagree": 0}}, "all methods": {"on_each_member's_sign": {"agree": 3, "disagree": 0}, "on_each_pair's_order": {"agree": 3, "disagree": 0}}, "HSE06-D3(BJ) against r²SCAN+rVV10": {"on_each_member's_sign": {"agree": 3, "disagree": 0}, "on_each_pair's_order": {"agree": 3, "disagree": 0}, "mean_difference": 0.0467, "mean_absolute_difference_as_percent_of_the_mean_size": 3.1, "mean_absolute_difference_in_changes_between_members_as_percent_of_their_mean_size": 27.0}, "rev-vdW-DF2 against r²SCAN+rVV10": {"on_each_member's_sign": {"agree": 3, "disagree": 0}, "on_each_pair's_order": {"agree": 3, "disagree": 0}, "mean_difference": -0.26, "mean_absolute_difference_as_percent_of_the_mean_size": 11.0, "mean_absolute_difference_in_changes_between_members_as_percent_of_their_mean_size": 28.4}, "RPBE against r²SCAN+rVV10": {"on_each_member's_sign": {"agree": 3, "disagree": 0}, "on_each_pair's_order": {"agree": 3, "disagree": 0}, "mean_difference": -0.0967, "mean_absolute_difference_as_percent_of_the_mean_size": 10.0, "mean_absolute_difference_in_changes_between_members_as_percent_of_their_mean_size": 74.3}}}, {"quantity": "the largest rise on the whole way from the reactants to the products, any desorption included, in eV", "methods_and_checks": ["A model of a step in thermal atomic layer etching. Materials and reagents are varied systematically, so this pair needn't be a known or workable etch. A star marks what is bound to the surface. Each gas is the one written molecule, though some would condense or form dimers, as those of Al and Ga do strongly. Plane-wave PAW DFT on slabs in the DFT code, with no zero-point terms. A learned potential proposed the structures, r²SCAN+rVV10 converged them, and any other method is a single point on those. This sort missed our check against the temperatures at which chlorosilanes begin to exchange Cl for F on fluoride powders, which tests only an order. Over 14 cases, the path's highest point over the free reagent in r²SCAN+rVV10 put 16 of 22 like pairs (73%) in the measured order, where the mark was 75% and chance gives 50%. No other reagent or sort of surface was tested. Si(CH₃)₄, which doesn't react, lay above SiCl₄ on 5 of the 5 fluorides that have both values, where the mark was 5 of 6. No single step's measured barrier was found. RPBE has no dispersion term, so can put a state that dispersion binds, as it does a large adsorbed molecule, far too high. The methods' agreement is therefore also counted without it. A search with twice the effort and another seed led DFT to a highest saddle or a product over 0.1 eV lower in 8 of 28 repeated cases (by up to 1.19 eV), and to another sort of outcome in 3. On bare oxides alone, it found a lower one in 4 of 7. "], "members": [{"member": "CuCl(110)", "note": "Cl* + Si(CH₃)₃(NMe₂) → NMe₂* + SiCl(CH₃)₃. NMe₂ is dimethylamide. Si goes to a bridging Cl of the same Cu atom. In r²SCAN+rVV10 this path's own products lie 0.2 eV above the saddle. Its path ends far above the lowest product."}, {"member": "MgCl₂(10-14)", "note": "Cl* + Si(CH₃)₃(NMe₂) → NMe₂* + SiCl(CH₃)₃. NMe₂ is dimethylamide. Si goes to a bridging Cl of the same Mg atom. A rearrangement probably hides the desorption's cost, so it may be far too low. Its own record lists a doubt.", "r²SCAN+rVV10": 2.34, "HSE06-D3(BJ)": 2.3, "rev-vdW-DF2": 2.16, "RPBE": 2.29, "ωB97M-V": 2.41}, {"member": "NiCl₂(10-14)", "note": "Cl* + Si(CH₃)₃(NMe₂) → NMe₂* + SiCl(CH₃)₃. NMe₂ is dimethylamide. Si goes to a bridging Cl of the same Ni atom. A rearrangement probably hides the desorption's cost, so it may be far too low. The gap all but closes on the way. Its own record lists a doubt.", "r²SCAN+rVV10": 2.0, "HSE06-D3(BJ)": 2.02, "rev-vdW-DF2": 1.61, "RPBE": 1.91}, {"member": "chlorinated monoclinic HfO₂(-111), with 9.2 Cl per nm²", "note": "Cl* + Si(CH₃)₃(NMe₂) → NMe₂* + SiCl(CH₃)₃. NMe₂ is dimethylamide. Si goes to a terminal Cl that isn't bonded to that Hf atom. No path was converged up to one of its minima, so a higher saddle may lie there. It's on the prepared surface, which can rebuild to a lower form. Its own record lists a doubt.", "r²SCAN+rVV10": 2.74, "HSE06-D3(BJ)": 2.9, "rev-vdW-DF2": 2.53, "RPBE": 3.24}], "agreement": {"margin": 0.03, "all methods but RPBE": {"on_each_member's_sign": {"agree": 3, "disagree": 0}, "on_each_pair's_order": {"agree": 3, "disagree": 0}}, "all methods": {"on_each_member's_sign": {"agree": 3, "disagree": 0}, "on_each_pair's_order": {"agree": 3, "disagree": 0}}, "HSE06-D3(BJ) against r²SCAN+rVV10": {"on_each_member's_sign": {"agree": 3, "disagree": 0}, "on_each_pair's_order": {"agree": 3, "disagree": 0}, "mean_difference": 0.0467, "mean_absolute_difference_as_percent_of_the_mean_size": 3.1, "mean_absolute_difference_in_changes_between_members_as_percent_of_their_mean_size": 27.0}, "rev-vdW-DF2 against r²SCAN+rVV10": {"on_each_member's_sign": {"agree": 3, "disagree": 0}, "on_each_pair's_order": {"agree": 3, "disagree": 0}, "mean_difference": -0.26, "mean_absolute_difference_as_percent_of_the_mean_size": 11.0, "mean_absolute_difference_in_changes_between_members_as_percent_of_their_mean_size": 28.4}, "RPBE against r²SCAN+rVV10": {"on_each_member's_sign": {"agree": 3, "disagree": 0}, "on_each_pair's_order": {"agree": 3, "disagree": 0}, "mean_difference": 0.12, "mean_absolute_difference_as_percent_of_the_mean_size": 9.0, "mean_absolute_difference_in_changes_between_members_as_percent_of_their_mean_size": 79.7}}}, {"quantity": "the saddle's energy from the gas, in eV", "methods_and_checks": ["A model of a step in thermal atomic layer etching. Materials and reagents are varied systematically, so this pair needn't be a known or workable etch. A star marks what is bound to the surface. Each gas is the one written molecule, though some would condense or form dimers, as those of Al and Ga do strongly. Plane-wave PAW DFT on slabs in the DFT code, with no zero-point terms. A learned potential proposed the structures, r²SCAN+rVV10 converged them, and any other method is a single point on those. This sort missed our check against the temperatures at which chlorosilanes begin to exchange Cl for F on fluoride powders, which tests only an order. Over 14 cases, the path's highest point over the free reagent in r²SCAN+rVV10 put 16 of 22 like pairs (73%) in the measured order, where the mark was 75% and chance gives 50%. No other reagent or sort of surface was tested. Si(CH₃)₄, which doesn't react, lay above SiCl₄ on 5 of the 5 fluorides that have both values, where the mark was 5 of 6. No single step's measured barrier was found. RPBE has no dispersion term, so can put a state that dispersion binds, as it does a large adsorbed molecule, far too high. The methods' agreement is therefore also counted without it. A search with twice the effort and another seed led DFT to a highest saddle or a product over 0.1 eV lower in 8 of 28 repeated cases (by up to 1.19 eV), and to another sort of outcome in 3. On bare oxides alone, it found a lower one in 4 of 7. "], "members": [{"member": "CuCl(110)", "note": "Cl* + Si(CH₃)₃(NMe₂) → NMe₂* + SiCl(CH₃)₃. NMe₂ is dimethylamide. Si goes to a bridging Cl of the same Cu atom. In r²SCAN+rVV10 this path's own products lie 0.2 eV above the saddle. Its path ends far above the lowest product."}, {"member": "MgCl₂(10-14)", "note": "Cl* + Si(CH₃)₃(NMe₂) → NMe₂* + SiCl(CH₃)₃. NMe₂ is dimethylamide. Si goes to a bridging Cl of the same Mg atom. Its own record lists a doubt.", "r²SCAN+rVV10": 1.28, "HSE06-D3(BJ)": 1.2, "rev-vdW-DF2": 1.23, "RPBE": 2.29, "ωB97M-V": 1.23}, {"member": "NiCl₂(10-14)", "note": "Cl* + Si(CH₃)₃(NMe₂) → NMe₂* + SiCl(CH₃)₃. NMe₂ is dimethylamide. Si goes to a bridging Cl of the same Ni atom. The gap all but closes on the way. Its own record lists a doubt.", "r²SCAN+rVV10": 0.8, "HSE06-D3(BJ)": 0.9, "rev-vdW-DF2": 0.55, "RPBE": 1.91}, {"member": "chlorinated monoclinic HfO₂(-111), with 9.2 Cl per nm²", "note": "Cl* + Si(CH₃)₃(NMe₂) → NMe₂* + SiCl(CH₃)₃. NMe₂ is dimethylamide. Si goes to a terminal Cl that isn't bonded to that Hf atom. No path was converged up to one of its minima, so a higher saddle may lie there. It's on the prepared surface, which can rebuild to a lower form. Its own record lists a doubt.", "r²SCAN+rVV10": 2.25, "HSE06-D3(BJ)": 2.27, "rev-vdW-DF2": 2.08, "RPBE": 3.24}], "agreement": {"margin": 0.03, "all methods but RPBE": {"on_each_member's_sign": {"agree": 3, "disagree": 0}, "on_each_pair's_order": {"agree": 3, "disagree": 0}}, "all methods": {"on_each_member's_sign": {"agree": 3, "disagree": 0}, "on_each_pair's_order": {"agree": 3, "disagree": 0}}, "HSE06-D3(BJ) against r²SCAN+rVV10": {"on_each_member's_sign": {"agree": 3, "disagree": 0}, "on_each_pair's_order": {"agree": 3, "disagree": 0}, "mean_difference": 0.0133, "mean_absolute_difference_as_percent_of_the_mean_size": 4.6, "mean_absolute_difference_in_changes_between_members_as_percent_of_their_mean_size": 12.4}, "rev-vdW-DF2 against r²SCAN+rVV10": {"on_each_member's_sign": {"agree": 3, "disagree": 0}, "on_each_pair's_order": {"agree": 3, "disagree": 0}, "mean_difference": -0.157, "mean_absolute_difference_as_percent_of_the_mean_size": 10.9, "mean_absolute_difference_in_changes_between_members_as_percent_of_their_mean_size": 13.8}, "RPBE against r²SCAN+rVV10": {"on_each_member's_sign": {"agree": 3, "disagree": 0}, "on_each_pair's_order": {"agree": 3, "disagree": 0}, "mean_difference": 1.04, "mean_absolute_difference_as_percent_of_the_mean_size": 71.8, "mean_absolute_difference_in_changes_between_members_as_percent_of_their_mean_size": 8.3}}}, {"quantity": "the adsorption energy, in eV"}, {"quantity": "the reaction energy, in eV"}]}